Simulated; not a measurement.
{"formula": "Cu2PS4", "space_group": "I-42m", "property": "relaxed structure and formation energy", "method": {"name": "r²SCAN", "program": "dft", "known_error": "On compounds other than oxides and halides in our tests, it missed measured formation enthalpies by 0.06 eV per atom and volumes by 1.6% on average. Its competing phases and elements may have used any of our builds. Put on one zero, their energies agreed within 0.13 meV per atom in nine of ten, but about one magnetic run in fifty ended in another state."}, "notes": ["A learned potential took the relaxation's first steps, and DFT finished it. No distortion of lower symmetry was looked for, except any that an order of spins or orbitals brings, so the crystal may be unstable against one.", "The hull is built from a list of measured and predicted phases of these elements, in the same method. Most of those were relaxed by a learned potential and then loosely by DFT, which in a few left the potential's cell as it was.", "In our tests the cohesive energies of 22 transition metals missed by 0.4 eV per atom on average, and a compound carries its elements' errors in proportion.", "The states at the Fermi level are averaged over about 0.1 eV.", "The formation energy is relative to fcc Cu, black P (measured enthalpies usually start from red P or else from white P, which lies higher) and orthorhombic S₈.", "Our list of phases has no other structure of this formula, so none was compared."], "caution": "Some of these results are doubtful; see the notes after them.", "structure": {"cell": {"a": 5.531, "c": 8.917}, "sites": [["Cu", "4d", 0, 0.5, 0.25], ["P", "2a", 0, 0, 0], ["S", "8i", 0.2238, 0.2238, 0.1214]], "relaxed_in": "r²SCAN", "before_relaxation": {"source": "a calculated one from the Alexandria database", "space_group": "I-42m", "cell": {"a": 5.547, "c": 9.063}, "sites": [["Cu", "4d", 0, 0.5, 0.25], ["P", "2a", 0, 0, 0], ["S", "8i", 0.2241, 0.2241, 0.1205]]}}, "values": {"formation_energy_eV_per_atom": -0.325, "energy_above_hull_meV_per_atom": 0, "cohesive_energy_eV_per_atom": 3.61, "band_gap_eV": 0.0, "states_at_fermi_level_per_eV_per_atom": 0.69, "unenhanced_sommerfeld_coefficient_mJ_per_K2_per_mol_of_atoms": 1.62, "density_g_per_cm3": 3.49, "volume_Å3_per_atom": 19.48, "magnetic_order": "ferromagnetic", "kind_of_order_is_decided_in_this_method": true, "net_moment_μB_per_formula_unit": 0.85, "dimensions_of_bonding": 3, "is_polar": false, "nearest_neighbours_Å": {"P–S": 2.06, "Cu–S": 2.28}, "neighbours": {"Cu": "4 S at 2.28 Å [CuS₄ tetrahedron, angles 105 to 119°]", "P": "4 S at 2.06 Å", "S": "1 P at 2.06 Å and 2 Cu at 2.28 Å"}, "shortest_distances_of_other_pairs_Å": {"Cu–Cu": 3.91}, "lowest_mixture_of_other_formulas": [{"formula": "Cu3PS4", "space_group": "Pmn2_1", "share_of_atoms": 0.571, "formation_energy_eV_per_atom": -0.372, "structure_is_from": "the Materials Project"}, {"formula": "CuPS3", "space_group": "P4_2/mnm", "share_of_atoms": 0.357, "formation_energy_eV_per_atom": -0.308, "structure_is_from": "the Materials Project"}, {"formula": "S", "share_of_atoms": 0.071}], "energy_above_that_mixture_meV_per_atom": -3}, "notes_on_the_results": {"notes": ["Through its 4 S, Cu shares corners with 4 Cu (Cu–S–Cu 118°) and 4 P. Through its 4 S, P shares corners with 8 Cu.", "The relaxed crystal is itself among the listed phases, one from Alexandria.", "DFT often gives a metal weak moments that the real one lacks, so this one's may not be real."]}, "run_times": {"relaxation_and_ground_state": ["The learned potential PET-MAD, first guess at the structure, which DFT may not use (7 atoms): 10 s on 4 vCPUs (Intel Xeon).", "r²SCAN single point, 15 runs: from 5 s (7 atoms, 75 k-points, spin-polarised) to 52 s (14 atoms, 128 k-points, spin-polarised, light settings) on 4 vCPUs, summing to 4.0 min.", "r²SCAN single point, 2 runs (14 atoms, 128 k-points, spin-polarised, light settings): 7 to 12 s each on 16 vCPUs.", "r²SCAN single point (7 atoms, 9×9×9 k-mesh): 3 s on one H100 GPU.", "r²SCAN relaxation (7 atoms, 288 k-points, spin-polarised, 8 steps): 29 s on 4 vCPUs (AMD EPYC).", "r²SCAN single point with band energies (7 atoms, 9×9×9 k-mesh, bands at 153 k-points, spin-polarised): 17 s on 16 vCPUs (AMD EPYC).", "r²SCAN single point with band energies (7 atoms, 9×9×9 k-mesh, bands at 8 k-points, spin-polarised): 29 s on 4 vCPUs (AMD EPYC).", "Together these used 30 vCPU-minutes and 3 s of an H100."]}}